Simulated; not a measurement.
{"formula": "CsRbCN2", "space_group": "Cm", "property": "relaxed structure and formation energy", "method": {"name": "r²SCAN", "program": "dft", "known_error": "On compounds other than oxides and halides in our tests, it missed measured formation enthalpies by 0.06 eV per atom and volumes by 1.6% on average. Its competing phases and elements may have used any of our builds. Put on one zero, their energies agreed within 0.13 meV per atom in nine of ten, but about one magnetic run in fifty ended in another state."}, "notes": ["A learned potential took the relaxation's first steps, and DFT finished it. No distortion of lower symmetry was looked for, except any that an order of spins or orbitals brings, so the crystal may be unstable against one.", "The hull is built from a list of measured and predicted phases of these elements, in the same method. Most of those were relaxed by a learned potential and then loosely by DFT, which in a few left the potential's cell as it was.", "A label such as N1 counts that element's sites, in the structure's order.", "The formation energy is relative to bcc Cs, bcc Rb, graphite and N₂ molecules.", "Our list of phases has no other structure of this formula, so none was compared.", "The gap in r²SCAN is typically 20 to 30% too narrow, by our tests."], "structure": {"cell": {"a": 6.283, "b": 6.169, "c": 6.134, "beta": 108.14}, "sites": [["Cs", "2a", 0, 0, 0], ["Rb", "2a", 0.3581, 0, 0.578], ["C", "2a", 0.6714, 0, 0.2892], ["N", "2a", 0.5221, 0, 0.1021], ["N", "2a", 0.8219, 0, 0.4763]], "relaxed_in": "r²SCAN", "before_relaxation": {"source": "a calculated one from the Open Quantum Materials Database", "space_group": "Cm", "cell": {"a": 6.101, "b": 6.037, "c": 6.304, "beta": 109.23}, "sites": [["Cs", "2a", 0, 0, 0], ["Rb", "2a", 0.3492, 0, 0.5934], ["C", "2a", 0.6751, 0, 0.3021], ["N", "2a", 0.5293, 0, 0.1098], ["N", "2a", 0.8219, 0, 0.4943]]}}, "values": {"formation_energy_eV_per_atom": -0.551, "energy_above_hull_meV_per_atom": 13, "cohesive_energy_eV_per_atom": 4.28, "band_gap_eV": 3.28, "gap_is_direct": false, "least_direct_gap_eV": 3.37, "density_g_per_cm3": 3.8, "volume_Å3_per_atom": 22.59, "magnetic_order": "none", "dimensions_of_bonding": 3, "is_polar": true, "nearest_neighbours_Å": {"C–N": 1.24, "Rb–C": 3.03, "Cs–N": 3.05}, "neighbours": {"Cs": "5 N (1 at 3.05, 3 at 3.14 and 1 at 3.25 Å) and 1 C at 3.11 Å [1 more N at 3.44 Å]", "Rb": "1 C at 3.03 Å and 5 N at 3.06 to 3.23 Å [1 more N at 3.38 Å]", "C": "2 N at 1.24 Å (180° apart), 1 Rb at 3.03 Å and 1 Cs at 3.11 Å", "N1": "1 C at 1.24 Å, 1 Rb at 3.06 Å and 4 Cs (3 at 3.14 and 1 at 3.25 Å)", "N2": "1 C at 1.24 Å, 1 Cs at 3.05 Å and 4 Rb (2 at 3.14, 1 at 3.16 and 1 at 3.23 Å)"}, "shortest_distances_of_other_pairs_Å": {"Cs–Rb": 3.56}, "lowest_mixture_of_other_formulas": [{"formula": "Cs2CN2", "space_group": "C2/m", "share_of_atoms": 0.5, "formation_energy_eV_per_atom": -0.566, "structure_is_from": "the Materials Project"}, {"formula": "Rb2CN2", "space_group": "C2/m", "share_of_atoms": 0.5, "formation_energy_eV_per_atom": -0.561, "structure_is_from": "the Materials Project"}], "energy_above_that_mixture_meV_per_atom": 13}, "notes_on_the_results": {"notes": ["No moments survive from a start with parallel spins.", "The band gap is indirect, from the zone-boundary point k = (1, 0, −0.5) to Γ. The least direct gap lies at Γ. Here k is in the reciprocal axes of the conventional cell."]}, "run_times": {"relaxation_and_ground_state": ["The learned potential PET-MAD, first guess at the structure, which DFT may not use (5 atoms): 13 s on 4 vCPUs (AMD EPYC).", "r²SCAN single point, 2 runs (5 atoms): 15 s (96 k-points, spin-polarised) and 15 s (360 k-points) on 4 vCPUs (Intel Xeon).", "r²SCAN relaxation (5 atoms, 96 k-points, 5 steps): 17 s on 4 vCPUs (Intel Xeon).", "r²SCAN single point with band energies, 2 runs (5 atoms, 100 k-points): 9 s (bands at 26 k-points) and 12 s (bands at 168 k-points) on 4 vCPUs (Intel Xeon).", "Together these used 5.4 vCPU-minutes."]}}